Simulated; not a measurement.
{"step": "Al(N(CH3)2)* → Al* + N(CH3)2*", "face": "θ-CuAl₂(101)", "about": "Part of a network of reactions for the thermal atomic layer deposition of CuAl2 on itself. The slab was cut from the crystal at rev-vdW-DF2's lattice (a = 6.044, c = 4.870 Å), and is 6.3 Å thick, with its lowest 42% of atoms held and Al and Cu outermost. In rev-vdW-DF2 its surface energy is 20% above that of the lowest face that was tried, (001), at chemical potentials midway between those of the film's equilibria with its two neighbouring solids. In rev-vdW-DF2's tests of this slab with Cl, CO and an adatom, a finer k-mesh than the energies' moved an energy of adsorption by up to 0.03 eV (2.5%), a wider cell (where the site was the same) by 0.01 eV (1.1%), and more held layers by 0.11 eV (10.4%), where the percentages are of those energies' mean size. By rev-vdW-DF2's static energies this ending would take up more Al even at the film's Al-poor limit, so a lone fragment here binds to a face that would probably be partly covered. The film is taken to be this form of the crystal, though it may grow in another, or be amorphous.", "method": "Plane-wave PAW DFT in our DFT code. rev-vdW-DF2 made the structures and vibrations, from starts that learned potentials proposed, and r²SCAN+rVV10, optB88-vdW and RPBE are single points on those structures. optB88-vdW is close kin to rev-vdW-DF2, so their agreement shows little, and RPBE has no dispersion, so it binds large fragments too weakly. A star marks what is adsorbed. Each fragment is alone in its cell on a clean face, where a film that grows is crowded and rough. Energies are electronic, with no zero-point energy unless they say so. The slab is Al48Cu24, with its lowest 30 atoms held, in a cell of 1.41 nm² by 22.5 Å, with a dipole correction. Its k-mesh is 2×2 shifted for structures and 3×3 shifted for energies, which are extrapolated from a Gaussian smearing of 0.2 eV. Each energy had a search for lower electronic states. rev-vdW-DF2's also tested for a magnet, and the other methods have spin only where it found one. Wavenumbers are with the slab held still, so by the reduced mass the stretch of a bond to one of its atoms is too low, by up to about half where that atom is much the lighter. Reactants and products are each at their lowest found, and apart, from runs that aren't among those timed here. Atoms count as bonded within 1.22 times the sum of their covalent radii plus 0.1 Å, and hollows of different stacking aren't told apart.", "search": "The learned potential PET-MAD began 18 scans and 40 guesses with the bonds half made, and refined the lowest, which it also tried at 24 other places. Another learned potential climbed from 32 copies of the lowest tops. DFT tried 2 of the lowest paths, and a lower one may exist. Moves between sites and conformers are taken to be faster than the step. One calculator jumped between all these structures, which is the likely cause of any warning on its trajectory's energy.", "known_errors": ["Against 15 barriers of small molecules on Ru, Rh, Ir and NiAl, derived from measurements (three are those of functionals that match molecular beams, one of them RPBE), the mean absolute error was 0.41 eV (46% of the mean size) in rev-vdW-DF2, 0.50 (55%) in r²SCAN+rVV10, 0.35 (39%) in optB88-vdW and 0.16 (18%) in RPBE. On average rev-vdW-DF2 put the 7 from the gas 0.56 eV (77%) too low, the 5 splittings on the surface 0.29 eV (31%) too low and the 3 recombinations 0.28 eV (22%) too high. In rev-vdW-DF2, 29 differences between them of over 0.2 eV (0.87 on average) were 58% off, and 86% had the right sign. So rev-vdW-DF2 missed our pass mark (0.2 eV and 25%, with differences under 50% off and 85% right in sign). RPBE met it. Trends between faces are barely tested. No measured case had a halogen, a precursor or a large ligand, or was on Mo or a silicide.", "In all 26 whole reactions that were checked against tabulated enthalpies (of metal halides, carbonyls and RuO₄), all four methods put the way from the gaseous precursor to the film too far uphill, by a mean 1.6 to 1.9 eV a molecule (47% to 57% of the mean size). Their spread doesn't show this error, and how it's shared among the steps is unknown.", "A random 162 steps were searched again on PET-MAD alone, about three times as hard and from another seed. In rev-vdW-DF2 its top was over 0.1 eV lower (about 14% of a typical barrier) in 24, and that much higher in 11. Only 10 of the lower ones were converged saddles that lead to the products, and those were at most 0.5 eV lower.", "As a test of the program alone, VASP made r²SCAN+rVV10 single points on the same structures for 1099 steps of smaller fragments without spin. Its barriers differed from our DFT code's by a mean 0.004 eV (0.6% of their mean size), and by at most 0.03."], "outcome": "The top is a saddle that was converged on DFT's forces, with a negative curvature along its mode. DFT relaxations from its two sides gave the structures before and after it. Those could stop at 0.05 eV/Å, so either may be a shelf and no true minimum.", "top_above_the_reactants_eV": {"rev-vdW-DF2": 0.53, "r²SCAN+rVV10": 0.71, "optB88-vdW": 0.5, "RPBE": 0.44, "range": "0.27 eV, 50% of their mean size (0.21 eV without RPBE)"}, "reaction_energy_eV": {"rev-vdW-DF2": -0.01, "r²SCAN+rVV10": -0.09, "optB88-vdW": -0.01, "RPBE": 0.0, "range": "0.09 eV, of values near zero (0.08 eV without RPBE)", "signs": "too near zero to tell"}, "rates": {"about": "By transition-state theory, at kT/h over the highest in free energy of the top and the two sides, with no tunnelling, diffusion or count of equivalent paths. Where two fragments meet, a constant is per site, and is to be multiplied by both coverages. The adsorbate's atoms vibrate harmonically on a rigid slab, with imaginary modes and those under 50 cm⁻¹ raised to that, which understates the entropy of what is loosely bound.", "°C": [200, 300, 400], "forward": {"rev-vdW-DF2_zero_point_change_to_the_top_eV": -0.04, "rev-vdW-DF2_prefactor_over_the_top_at_300_°C_per_s": "1.2e+13", "log10_rate_constant_per_s": {"rev-vdW-DF2": [7.9, 8.8, 9.5], "r²SCAN+rVV10": [6.0, 7.2, 8.1], "optB88-vdW": [8.2, 9.1, 9.7], "RPBE": [8.8, 9.5, 10.1], "range": [2.8, 2.3, 2.0], "range_without_RPBE": [2.2, 1.9, 1.6]}}, "backward": {"rev-vdW-DF2_zero_point_change_to_the_top_eV": -0.03, "rev-vdW-DF2_prefactor_over_the_top_at_300_°C_per_s": "9.9e+12", "log10_rate_constant_per_s": {"rev-vdW-DF2": [7.5, 8.5, 9.2], "r²SCAN+rVV10": [4.8, 6.3, 7.3], "optB88-vdW": [7.8, 8.7, 9.4], "RPBE": [8.6, 9.4, 10.0], "range": [3.8, 3.1, 2.7], "range_without_RPBE": [3.0, 2.4, 2.1]}}}, "in_rev-vdW-DF2": {"apart": {"Al(N(CH3)2)*": "Al to 5 Al and 1 Cu; N to 1 Al", "Al*": "Al to 5 Al and 1 Cu", "N(CH3)2*": "N to 1 Al and 1 Cu"}, "along_the_path": {"before": {"eV_against_the_top_on_the_structures_mesh": -0.33, "parting_Al1–N6_Å": 1.99, "bonded": "Al to 5 Al and 1 Cu; N to 1 Al"}, "top": {"eV_against_the_top_on_the_structures_mesh": 0.0, "parting_Al1–N6_Å": 2.95, "bonded": "Al to 5 Al and 1 Cu; N to 1 Al"}, "after": {"eV_against_the_top_on_the_structures_mesh": -0.08, "parting_Al1–N6_Å": 3.81, "bonded": "Al to 5 Al and 1 Cu; N to 1 Al"}}, "at_the_top": {"bonds_to_the_slab_Å": {"Al1–Cu(s)": [2.52], "Al1–Al(s)": [2.78, 2.78, 2.86, 2.92, 2.98], "N6–Al(s)": [1.85]}, "own_bonds_Å": {"C2–N6": 1.46, "N6–C7": 1.46}, "bader_charge_e": -0.4, "bader_charges_e": {"Al1": 0.34, "C2": 0.33, "N6": -1.38, "C7": 0.33}, "work_function_eV": {"clean": 4.6, "with_it": 4.25}, "d_band_centre_of_the_bonded_atoms_when_clean_eV": -3.3, "largest_move_of_a_slab_atom_Å": 0.45, "wavenumbers_cm-1": "50i 82 88 125 156 175 218 227 240 272 286 498 923 1034 1066 1108 1132 1222 1383 1403 1410 1422 1434 1453 2870 2873 2912 2920 2955 2964", "structure_Å": "Al1 0.00 0.00 0.81; C2 2.49 1.89 2.63; H3 3.14 2.72 2.98; H4 3.09 1.24 1.97; H5 2.20 1.29 3.51; N6 1.32 2.39 1.93; C7 0.45 3.14 2.83; H8 0.96 4.04 3.23; H9 -0.46 3.47 2.31; H10 0.15 2.51 3.69; Al(s) 0.20 0.25 -1.95; Al(s) -1.73 1.74 -0.67; Al(s) 1.26 -2.23 -0.71; Cu(s) 2.24 0.07 -0.34; Al(s) 1.14 2.59 0.10; Al(s) -2.12 -1.61 0.01"}}, "run_times": ["a search for a fragment's poses with the learned potential PET-MAD (82 atoms): 578 s on 16 vCPUs (AMD EPYC).", "a search for a step's saddles with the learned potential PET-MAD (82 atoms): 1,386 s on 16 vCPUs (Intel Xeon).", "rev-vdW-DF2 search for a saddle and its ends in our DFT code, with the learned potential PET-MAD choosing the steps (82 atoms): 729 s on 16 vCPUs (Intel Xeon).", "rev-vdW-DF2 relaxation of a slab in our DFT code (72 atoms): 53 s on 16 vCPUs (Intel Xeon).", "rev-vdW-DF2 single point on a slab in our DFT code, with a search for lower electronic states, 3 runs (72 to 82 atoms): 18 to 514 s each on 16 vCPUs (AMD EPYC, Intel Xeon).", "r²SCAN+rVV10 single point on a slab in our DFT code, with a search for lower electronic states, 2 runs (72 to 82 atoms): 106 to 152 s each on 16 vCPUs (AMD EPYC, Intel Xeon).", "optB88-vdW single point on a slab in our DFT code, with a search for lower electronic states, 2 runs (72 to 82 atoms): 28 to 52 s each on 16 vCPUs (AMD EPYC).", "RPBE single point on a slab in our DFT code, with a search for lower electronic states, 2 runs (72 to 82 atoms): 21 to 44 s each on 16 vCPUs (AMD EPYC, Intel Xeon).", "searches for saddles and their ends with a learned potential, and not DFT (82 atoms): 36 s on one shared H100.", "rev-vdW-DF2 force constants of an adsorbate by finite differences in our DFT code, 2 runs (82 atoms): 367 to 462 s each on 16 vCPUs (AMD EPYC)."]}